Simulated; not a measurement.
{"formula": "BaSrO2", "space_group": "P4/mmm", "property": "spin–orbit splittings at the band edges", "method": {"name": "r²SCAN with spin–orbit coupling", "program": "dft", "known_error": "In our tests on 11 semiconductors with no atom heavier than tellurium, r²SCAN's split-off energies were typically 5% under the measured ones (in Carrier and Wei, arXiv:cond-mat/0403409), while its gaps are usually too narrow, and its spin splittings have had only one test against measurement (Sakano et al., arXiv:1205.3005)."}, "notes": ["The bands, and so the gap, were made self-consistent with spin–orbit coupling, with no atom moved.", "The crystal has an inversion, which with time reversal keeps every level twofold, so no band's spins are split.", "The remaining notes are on the crystal's structure and ground state.", "The gap in r²SCAN is typically 20 to 30% too narrow, by our tests."], "caution": "The crystal's structure or ground state is in some doubt; see the notes after the results.", "values": {"r²SCAN_gap_without_the_coupling_eV": 2.62, "r²SCAN_gap_with_the_coupling_eV": 2.51, "valence_top_at": "M", "conduction_bottom_at": "Γ", "valence_split_off_energy_eV": 0.31, "valence_spin_splitting_meV": 0, "valence_spin_splitting_coefficient_α_eV_Å": 0, "conduction_spin_splitting_meV": 0, "conduction_spin_splitting_coefficient_α_eV_Å": 0}, "structure": {"cell": {"a": 3.8, "c": 5.368}, "sites": [["Ba", "1a", 0, 0, 0], ["Sr", "1d", 0.5, 0.5, 0.5], ["O", "1b", 0, 0, 0.5], ["O", "1c", 0.5, 0.5, 0]], "relaxed_in": "r²SCAN", "starting_structure": "a calculated one from the Materials Project"}, "ground_state": {"method": "r²SCAN", "program": "dft", "energy_above_hull_meV_per_atom": 52, "magnetic_order": "none"}, "notes_on_the_results": {"notes": ["Without the coupling, the valence edge at M has three levels within 262 meV. With it, the second pair of levels there lies 130 meV lower than the first, and the third 453 meV lower. That fits one threefold level which the crystal field has split, with a split-off energy of 306 meV, though the levels' orbitals weren't examined.", "Without the coupling, the conduction edge isn't a threefold level that lies clear of the other bands, so it gets no split-off energy.", "The remaining notes are on the crystal's structure and ground state.", "Another structure of this formula, one from the Materials Project in space group R-3m, lies 29 meV per atom below the crystal."]}, "run_times": {"this_property": ["r²SCAN+SOC single point with band energies (4 atoms, 108 k-points, with a search for the band edges over many further k-points): 8 s on 4 vCPUs (AMD EPYC)."]}}